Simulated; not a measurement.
{"formula": "KAlBr6", "space_group": "P1", "property": "band gap", "method": {"name": "HSE06, without phonons or spin–orbit coupling, but for the values that name the coupling", "program": "dft", "known_error": "In our tests on 150 semiconductors to which it gave 1 to 4 eV, HSE06 missed the measured gap by 0.3 eV on average, and was up to about 1 eV too narrow in ionic ones."}, "notes": ["HSE06's band edges were sought on its k-mesh, at points where the ground state's bands lie at or near their edges, and where its own levels pointed to a narrower gap. So a place that symmetry doesn't fix is usually taken from those bands, and is only rough.", "In our tests on 16 gaps under 4 eV, HSE06 with the coupling was 0.2 eV narrower than measured on average, and it can be 1 eV narrower in an ionic crystal.", "Coordinates of k are in the reciprocal axes of the conventional cell."], "caution": "The crystal's structure or ground state is in some doubt; see the notes after the results.", "structure": {"cell": {"a": 5.712, "b": 6.864, "c": 7.698, "alpha": 82.97, "beta": 105.21, "gamma": 112.84}, "sites": [["K", "1a", 0, 0, 0], ["Al", "1a", 0.1418, 0.9345, 0.5339], ["Br", "1a", 0.2703, 0.7763, 0.3514], ["Br", "1a", 0.2184, 0.5408, 0.9131], ["Br", "1a", 0.4754, 0.1104, 0.7721], ["Br", "1a", 0.5795, 0.4945, 0.1288], ["Br", "1a", 0.9658, 1.1703, 0.3745], ["Br", "1a", 0.8246, 0.6666, 0.6621]], "relaxed_in": "r²SCAN+rVV10", "starting_structure": "a calculated one from the Open Quantum Materials Database"}, "values": {"band_gap_eV": 3.34, "gap_type": "indirect", "valence_top_at": "zone-boundary point k = (0.5, −0.5, 0)", "conduction_bottom_at": "near k = (0.15, −0.07, 0.23)", "least_direct_gap_eV": 3.42, "least_direct_gap_at": "near k = (−0.34, 0.38, 0.13)", "band_gap_with_spin_orbit_eV": 3.25}, "ground_state": {"method": "r²SCAN+rVV10", "program": "dft", "energy_above_hull_meV_per_atom": 31, "band_gap_eV": 2.46, "magnetic_order": "none"}, "notes_on_the_results": {"notes": ["The gap with spin–orbit coupling is HSE06's, less the 0.09 eV that the coupling takes from the gap in r²SCAN on this structure.", "The remaining notes are on the crystal's structure and ground state.", "The crystal's relaxation moved far from the starting structure."]}, "run_times": {"this_property": ["HSE06 single point with band energies (8 atoms, 48 k-points, bands at 7 k-points): 10 s on 16 vCPUs (AMD EPYC).", "r²SCAN single point (8 atoms, 48 k-points): 13 s on 4 vCPUs (Intel Xeon).", "r²SCAN single point (8 atoms, 168 k-points): 10 s on 16 vCPUs (Intel Xeon).", "r²SCAN single point with band energies (8 atoms, 48 k-points, bands at 155 k-points): 12 s on 16 vCPUs (Intel Xeon).", "r²SCAN single point with band energies, 2 runs (8 atoms, 48 k-points): 16 s (bands at 15 k-points) and 23 s (bands at 55 k-points) on 4 vCPUs (Intel Xeon).", "r²SCAN+SOC single point with band energies (8 atoms, 48 k-points, with a search for the band edges over many further k-points): 30 s on 16 vCPUs (Intel Xeon).", "Together these used 20 vCPU-minutes.", "Of these, the runs added for a study of the band edges with spin–orbit coupling (methods run: r²SCAN, r²SCAN+SOC) used 17 vCPU-minutes.", "A calculation may also rest on runs that weren't added for it."]}}